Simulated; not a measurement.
{"formula": "MgCd2Cl6", "space_group": "C2/m", "property": "relaxed structure and formation energy", "method": {"name": "r²SCAN+rVV10", "program": "dft", "known_error": "On layered crystals in our tests, it missed measured formation enthalpies by 0.08 eV per atom and volumes by 1.9% on average."}, "notes": ["A learned potential took the relaxation's first steps, and DFT finished it. No distortion of lower symmetry was looked for, except any that an order of spins or orbitals brings, so the crystal may be unstable against one.", "The hull is built from a list of measured and predicted phases of these elements, in the same method. Most of those were relaxed by a learned potential and then loosely by DFT, which in a few left the potential's cell as it was.", "A label such as Cl1 counts that element's sites, in the structure's order.", "The formation energy is relative to hcp Mg, hcp Cd and Cl₂ molecules.", "Our list of phases has no other structure of this formula, so none was compared.", "The gap of a halide in r²SCAN+rVV10 is typically 25 to 35% too narrow, by our tests."], "values": {"formation_energy_eV_per_atom": -1.688, "energy_above_hull_meV_per_atom": 7, "cohesive_energy_eV_per_atom": 3.06, "band_gap_eV": 4.41, "gap_is_direct": false, "least_direct_gap_eV": 4.54, "density_g_per_cm3": 3.56, "volume_Å3_per_atom": 23.92, "magnetic_order": "none", "dimensions_of_bonding": 2, "is_polar": false, "nearest_neighbours_Å": {"Mg–Cl": 2.51, "Cd–Cl": 2.62}, "neighbours": {"Mg": "6 Cl (2 at 2.51 and 4 at 2.53 Å) [MgCl₆ octahedron, angles 84 to 96°]", "Cd": "6 Cl (2 at 2.62, 3 at 2.63 and 1 at 2.64 Å) [CdCl₆ octahedron, angles 84 to 94°]", "Cl1": "1 Mg at 2.51 Å and 2 Cd at 2.63 Å", "Cl2": "3 Cd (2 at 2.62 and 1 at 2.64 Å)", "Cl3": "2 Mg at 2.53 Å and 1 Cd at 2.63 Å"}, "shortest_distances_of_other_pairs_Å": {"Mg–Cd": 3.75, "Mg–Mg": 3.76, "Cd–Cd": 3.76}, "lowest_mixture_of_other_formulas": [{"formula": "CdCl2", "space_group": "R-3m", "share_of_atoms": 0.667, "formation_energy_eV_per_atom": -1.429, "structure_is_from": "the Materials Project"}, {"formula": "MgCl2", "space_group": "R-3m", "share_of_atoms": 0.333, "formation_energy_eV_per_atom": -2.229, "structure_is_from": "the Materials Project"}], "energy_above_that_mixture_meV_per_atom": 7}, "structure": {"cell": {"a": 15.939, "b": 3.756, "c": 7.306, "beta": 100.19}, "sites": [["Mg", "2a", 0, 0, 0], ["Cd", "4i", 0.3349, 0, 0.6691], ["Cl", "4i", 0.1598, 0, 0.0777], ["Cl", "4i", 0.1669, 0, 0.5822], ["Cl", "4i", 0.502, 0, 0.7679]], "relaxed_in": "r²SCAN+rVV10", "before_relaxation": {"source": "a calculated one from the Alexandria database", "space_group": "C2/m", "cell": {"a": 16.873, "b": 3.813, "c": 7.831, "beta": 104.46}, "sites": [["Mg", "2a", 0, 0, 0], ["Cd", "4i", 0.336, 0, 0.6675], ["Cl", "4i", 0.1546, 0, 0.0904], ["Cl", "4i", 0.1715, 0, 0.5722], ["Cl", "4i", 0.4989, 0, 0.7806]]}}, "notes_on_the_results": {"notes": ["The strongest bonds, judged by their lengths, form layers, and the shortest contact between those is Cl–Cl at 3.64 Å.", "No moments survive from a start with parallel spins.", "The band gap is indirect, from a point near k = (1.1, 0.17, −0.38) to Γ. The least direct gap lies at Γ. Here k is in the reciprocal axes of the conventional cell."]}, "run_times": {"relaxation_and_ground_state": ["The learned potential PET-MAD, first guess at the structure, which DFT may not use (9 atoms): 12 s on 4 vCPUs (AMD EPYC).", "r²SCAN+rVV10 single point (9 atoms, 36 k-points, spin-polarised): 24 s on 4 vCPUs (AMD EPYC).", "r²SCAN+rVV10 relaxation (9 atoms, 36 k-points, 9 steps): 93 s on 4 vCPUs (AMD EPYC).", "r²SCAN+rVV10 relaxation (9 atoms, 200 k-points, 2 steps): 22 s on 16 vCPUs (Intel Xeon).", "r²SCAN+rVV10 single point with band energies (9 atoms, 48 k-points, bands at 109 k-points): 7 s on 16 vCPUs (Intel Xeon).", "r²SCAN+rVV10 single point with band energies, 2 runs (9 atoms, 48 k-points): 9 s (bands at 15 k-points) and 11 s (bands at 36 k-points) on 4 vCPUs (AMD EPYC).", "Together these used 18 vCPU-minutes."]}}